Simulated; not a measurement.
{"formula": "Rb3In2Sb3", "space_group": "Cmcm", "property": "Bader charges", "method": {"name": "r²SCAN+rVV10, with Bader's analysis of the density", "program": "our DFT code", "known_error": "In our tests on over 100 crystals, our DFT code's and VASP's mean charges of an element differed by 0.01 e in the median, and by about 0.3 e at most, in perchlorates, where our DFT code's match a calculation with all the electrons."}, "notes": ["Sites are numbered by element in the order of the structure's list, and are given only where an element's atoms differ by 0.05 e or more.", "A Bader charge is not an oxidation state: in a salt it's usually smaller, and in an alloy it also counts how the atoms share the space.", "Our own script averages the atoms' charges, and gives any maximum of the density on a bond between two like atoms of a non-metal or metalloid to those atoms.", "The values leave out spin–orbit coupling."], "caution": "The crystal's structure or ground state is in some doubt; see the notes after the results.", "values": {"mean_charges_e": {"Rb": 0.73, "In": 0.34, "Sb": -0.96}, "charges_of_unlike_sites_e": {"Sb1": -1.09, "Sb2": -0.9}, "mean_basin_volumes_Å3": {"Rb": 30.1, "In": 28.2, "Sb": 47.8}}, "structure": {"cell": {"a": 4.801, "b": 14.681, "c": 16.613}, "sites": [["Rb", "4c", 0, 0.1466, 0.25], ["Rb", "8f", 0, 0.4418, 0.1094], ["In", "8f", 0, 0.2572, 0.595], ["Sb", "4c", 0, 0.837, 0.25], ["Sb", "8f", 0, 0.1385, 0.0462]], "relaxed_in": "r²SCAN+rVV10", "starting_structure": "a calculated one from the Alexandria database"}, "ground_state": {"method": "r²SCAN+rVV10", "program": "our DFT code", "energy_above_hull_meV_per_atom": 23, "magnetic_order": "none"}, "notes_on_the_results": {"notes": ["The remaining notes are on the crystal's structure and ground state.", "In r²SCAN+rVV10, a gap as narrow as this crystal's is often half the real one, or less."]}, "run_times": {"this_property": ["Our DFT code, r²SCAN+rVV10 single point with Bader charges (16 atoms, 80 k-points): 20 s on 16 vCPUs (Intel Xeon)."]}}